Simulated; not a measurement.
{"formula": "C8H13NO6", "space_group": "P2_1", "property": "band gap under pressure", "method": {"name": "r²SCAN+rVV10, from cells of slightly less and more volume with the shape and atoms relaxed, at 0 K", "program": "dft", "known_error": "In our tests of r²SCAN on nine mostly stiff crystals without moments, the gap's dE/d ln V was on average 1.0 eV from the measured one and its dE/dP 7 meV per GPa, though a soft crystal's error per GPa can be many times that."}, "notes": ["Its molecules, chains or layers are only weakly bound to one another, so the modulus, and any slope per GPa, is rough.", "The remaining notes are on the crystal's structure and ground state.", "In a crystal of molecules, the gap in r²SCAN+rVV10 was typically 35 to 45% narrower than by G₀W₀ in our tests."], "structure": {"cell": {"a": 6.68, "b": 5.399, "c": 12.099, "beta": 96.12}, "sites": [["C", "2a", 0.0856, 0.0095, 0.271], ["C", "2a", 0.1484, 0.5, 0.744], ["C", "2a", 0.153, 0.7394, 0.2599], ["C", "2a", 0.1481, 0.4426, 0.955], ["C", "2a", 0.1882, 0.2228, 0.7259], ["C", "2a", 0.2197, 0.5949, 0.8622], ["C", "2a", 0.2729, 0.6783, 0.3742], ["C", "2a", 0.3258, 0.9344, 0.4186], ["H", "2a", -0.0162, 0.4434, 0.9476], ["H", "2a", 0.128, 0.3889, 0.4213], ["H", "2a", 0.1485, 0.1359, 0.2132], ["H", "2a", 0.1859, 0.6041, 0.5925], ["H", "2a", 0.1742, 0.7884, 0.865], ["H", "2a", 0.1928, 0.1922, 0.6366], ["H", "2a", 0.2003, 0.2519, 0.9528], ["H", "2a", 0.2031, 0.522, 0.0352], ["H", "2a", 0.248, 0.7118, 0.1932], ["H", "2a", 0.3258, 0.1516, 0.7716], ["H", "2a", 0.3468, 0.9404, 0.5092], ["H", "2a", 0.4059, 0.5662, 0.3629], ["H", "2a", 0.4586, 0.0086, 0.384], ["O", "2a", 0.0229, 0.0932, 0.764], ["O", "2a", 0.1515, 0.0819, 0.3825], ["O", "2a", 0.1506, 0.5602, 0.4468], ["O", "2a", 0.2377, 0.6504, 0.6688], ["O", "2a", 0.4579, 0.9263, 0.0857], ["O", "2a", 0.4738, 0.2925, 0.1583], ["N", "2a", 0.4477, 0.6061, 0.8744]], "relaxed_in": "r²SCAN+rVV10", "starting_structure": "a measured one from the Crystallography Open Database"}, "values": {"gap_slope_with_pressure_meV_per_GPa": -76.4, "gap_slope_with_log_volume_eV": 1.23, "least_direct_gap_slope_with_log_volume_eV": 1.21, "hydrostatic_bulk_modulus_GPa": 16.1}, "ground_state": {"method": "r²SCAN+rVV10", "program": "dft", "energy_above_hull_meV_per_atom": 340, "band_gap_eV": 2.98, "magnetic_order": "none"}, "notes_on_the_results": {"notes": ["With 2% less and more volume (steps of 0.02 in ln V), and the shape and atoms relaxed, the pressure changes by +0.35 and −0.29 GPa, which is a bulk modulus of 16.1 GPa. Each 1% of volume changes a by 0.47%, b by 0.24% and c by 0.32%, and the angles too.", "The r²SCAN+rVV10 gap changes by −25 meV when squeezed and by +24 meV when stretched, so dE/d ln V is 1.23 eV and dE/dP is −76.4 meV per GPa.", "The least direct gap changes by −26 meV when squeezed and by +23 meV when stretched, so its dE/d ln V is 1.21 eV and its dE/dP is −75.2 meV per GPa.", "The remaining notes are on the crystal's structure and ground state.", "Its volume ends 8% smaller than in the measured structure from which it began. The calculation leaves out thermal and zero-point expansion."]}, "run_times": {"this_property": ["r²SCAN+rVV10 relaxation in a fixed cell, 9 runs (56 atoms, 105 k-points): from 48 s (1 step) to 2.0 min (9 steps) on 16 vCPUs (Intel Xeon), summing to 13 min.", "r²SCAN+rVV10 single point with band energies, 3 runs (56 atoms, 24 k-points, bands at 35 k-points): 23 to 29 s each on 16 vCPUs (Intel Xeon), summing to 75 s.", "Together these used 3.8 vCPU-hours."]}}